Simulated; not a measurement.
{"formula": "TiAgAl", "space_group": "Imma", "property": "relaxed structure and formation energy", "method": {"name": "r²SCAN", "program": "dft", "known_error": "On alloys and other crystals with few anions or none in our tests, it missed measured formation enthalpies by 0.05 eV per atom and volumes by 1.5% on average. Its competing phases and elements may have used any of our builds. Put on one zero, their energies agreed within 0.13 meV per atom in nine of ten, but about one magnetic run in fifty ended in another state."}, "notes": ["A learned potential took the relaxation's first steps, and DFT finished it. No distortion of lower symmetry was looked for, except any that an order of spins or orbitals brings, so the crystal may be unstable against one.", "The hull is built from a list of measured and predicted phases of these elements, in the same method. Most of those were relaxed by a learned potential and then loosely by DFT, which in a few left the potential's cell as it was.", "In our tests the cohesive energies of 22 transition metals missed by 0.4 eV per atom on average, and a compound carries its elements' errors in proportion.", "The states at the Fermi level are averaged over about 0.1 eV.", "The formation energy is relative to ω-Ti (lower in r²SCAN than its usual form), fcc Ag and fcc Al.", "r²SCAN can give a metal moments that are too large, or that the real one lacks, and can choose the wrong order."], "values": {"formation_energy_eV_per_atom": -0.181, "energy_above_hull_meV_per_atom": 114, "cohesive_energy_eV_per_atom": 3.9, "band_gap_eV": 0.0, "states_at_fermi_level_per_eV_per_atom": 0.48, "unenhanced_sommerfeld_coefficient_mJ_per_K2_per_mol_of_atoms": 1.12, "density_g_per_cm3": 6.04, "volume_Å3_per_atom": 16.76, "magnetic_order": "ferromagnetic", "kind_of_order_is_decided_in_this_method": true, "net_moment_μB_per_formula_unit": 1.45, "dimensions_of_bonding": 3, "is_polar": false, "nearest_neighbours_Å": {"Ag–Al": 2.6, "Ti–Al": 2.99}, "neighbours": {"Ti": "6 Al (2 at 2.99 and 4 at 3.10 Å), 6 Ag (2 at 3.05 and 4 at 3.06 Å) and 4 Ti (2 at 3.17 and 2 at 3.22 Å)", "Ag": "4 Al at 2.60 Å, 2 Ag at 2.65 Å and 6 Ti (2 at 3.05 and 4 at 3.06 Å) [icosahedron]", "Al": "4 Ag at 2.60 Å, 2 Al at 2.62 Å and 6 Ti (2 at 2.99 and 4 at 3.10 Å) [icosahedron]"}, "lowest_mixture_of_other_formulas": [{"formula": "TiAl", "space_group": "P4/mmm", "share_of_atoms": 0.667, "formation_energy_eV_per_atom": -0.444, "structure_is_from": "the Materials Project"}, {"formula": "Ag", "share_of_atoms": 0.333}], "energy_above_that_mixture_meV_per_atom": 114}, "structure": {"cell": {"a": 5.296, "b": 5.244, "c": 7.241}, "sites": [["Ti", "4e", 0, 0.25, 0.6292], ["Ag", "4c", 0.25, 0.25, 0.25], ["Al", "4a", 0, 0, 0]], "relaxed_in": "r²SCAN", "before_relaxation": {"source": "a guess, made by putting other elements into a known structure and scaling its cell", "space_group": "Imma", "cell": {"a": 5.193, "b": 5.276, "c": 7.245}, "sites": [["Ti", "4e", 0, 0.25, 0.625], ["Ag", "4c", 0.25, 0.25, 0.25], ["Al", "4a", 0, 0, 0]]}}, "notes_on_the_results": {"notes": ["Another structure of this formula, one built by analogy with a form of TiAuAl, in space group P6_3/mmc, lies 8 meV per atom above the crystal."]}, "run_times": {"relaxation_and_ground_state": ["The learned potential PET-MAD, first guess at the structure, which DFT may not use (6 atoms): 15 s on 4 vCPUs (AMD EPYC).", "r²SCAN single point, 7 runs: from 8 s (6 atoms, 300 k-points, light settings) to 34 s (12 atoms, 150 k-points, spin-polarised, light settings) on 4 vCPUs (AMD EPYC), summing to 1.9 min.", "r²SCAN single point, 7 runs (spin-polarised): from 6 s (12 atoms, 192 k-points, light settings) to 28 s (12 atoms, 480 k-points) on 16 vCPUs (AMD EPYC), summing to 93 s.", "r²SCAN relaxation, 2 runs (spin-polarised, 5 steps): 9 s (6 atoms, 7×7×7 k-mesh) and 23 s (12 atoms, 196 k-points) on 16 vCPUs (AMD EPYC).", "r²SCAN single point (6 atoms, 300 k-points, spin-polarised, light settings): 2.7 min on 4 vCPUs (AMD EPYC).", "r²SCAN single point, 2 runs (spin-polarised, light settings): 16 s (12 atoms, 192 k-points) and 21 s (24 atoms, 96 k-points) on 16 vCPUs (AMD EPYC).", "r²SCAN relaxation (12 atoms, 196 k-points, spin-polarised, 7 steps): 83 s on 16 vCPUs (AMD EPYC).", "r²SCAN single point with band energies (6 atoms, 10×10×10 k-mesh, bands at 322 k-points, spin-polarised): 16 s on 16 vCPUs (AMD EPYC).", "Together these used 89 vCPU-minutes."]}}